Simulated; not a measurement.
{"formula": "Ti3Ir2Pt", "space_group": "Cmmm", "property": "Bader charges", "method": {"name": "r²SCAN, with Bader's analysis of the density", "program": "our DFT code", "known_error": "In our tests on over 100 crystals, our DFT code's and VASP's mean charges of an element differed by 0.01 e in the median, and by about 0.3 e at most, in perchlorates, where our DFT code's match a calculation with all the electrons."}, "notes": ["A Bader charge is not an oxidation state: in a salt it's usually smaller, and in an alloy it also counts how the atoms share the space.", "Our own script averages the atoms' charges, and gives any maximum of the density on a bond between two like atoms of a non-metal or metalloid to those atoms.", "Electrons between the atoms, as in an electride, count as an atom's unless the density has a maximum there.", "The values leave out spin–orbit coupling."], "caution": "The crystal's structure or ground state is in some doubt; see the notes after the results.", "structure": {"cell": {"a": 4.078, "b": 12.209, "c": 3.622}, "sites": [["Ti", "2a", 0, 0, 0], ["Ti", "4i", 0, 0.3313, 0], ["Ir", "4j", 0, 0.1658, 0.5], ["Pt", "2c", 0.5, 0, 0.5]], "relaxed_in": "r²SCAN", "starting_structure": "a calculated one from the Alexandria database"}, "values": {"mean_charges_e": {"Ti": 1.49, "Ir": -1.48, "Pt": -1.52}, "mean_basin_volumes_Å3": {"Ti": 9.2, "Ir": 20.8, "Pt": 20.9}}, "ground_state": {"method": "r²SCAN", "program": "our DFT code", "energy_above_hull_meV_per_atom": 38, "magnetic_order": "antiferromagnetic"}, "notes_on_the_results": {"notes": ["The remaining notes are on the crystal's structure and ground state.", "DFT often gives a metal weak moments that the real one lacks, so this one's may not be real."]}, "run_times": {"this_property": ["Our DFT code, r²SCAN single point with Bader charges (12 atoms, 480 k-points, spin-polarised): 27 s on 16 vCPUs (AMD EPYC)."]}}